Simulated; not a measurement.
{"formula": "TiNbCP", "space_group": "P-3m1", "property": "optical response and colour of a metal", "method": {"name": "r²SCAN", "program": "dft", "known_error": "In our tests on 21 metals, its reflectance near 633 nm missed the measured one by 4 percentage points in the median, but by 19 to 28 in copper, TiN and AuAl₂, and in an earlier test by 38 in VN."}, "notes": ["The spectrum is that of independent particles, without local fields or spin–orbit coupling. The free electrons' damping isn't calculated, but taken as 0.1 eV. The transitions between bands are smeared by 0.1 eV, and their lifetimes, which would smooth peaks and dips, are left out.", "A reflectance is a flat surface's at normal incidence, and the colour is that of its mirror reflection in daylight. They and ε are means over polarisations. The film is free-standing and has that mean ε, and the sunlight is AM1.5G. The sphere is far smaller than the wavelength, and a value for a range is a mean over photon energy. The dip is the lowest clear local minimum from 390 to 750 nm, and its place is only rough.", "The lowest plasmon is taken as the first energy at which ε₁ rises through zero with an ε₂ under 2, or under 5 if that zero is sharp. The strongest peak of energy loss can lie far higher. Over 8 eV ε₁ often grazes zero, so the plasmon can be many eV wide, and another zero could have counted. Its energy hasn't been tested against measurement."], "values": {"unscreened_plasma_energy_of_free_electrons_eV": 2.83, "least_unscreened_plasma_energy_over_polarisations_eV": 2.77, "polarisation_of_plasmon_and_onset": "none, as they are those of the mean ε", "lowest_plasmon_eV": 21.38, "interband_onset_eV": null, "reflectance_percent": {"450 nm": 49, "550 nm": 48, "633 nm": 51, "650 nm": 52}, "permittivity_at_633_nm": {"ε1": 1.9, "ε2": 20}, "dip_in_reflectance": {"wavelength_nm": 390, "reflectance_percent": 47}, "interband_ε2": {"0.5 eV": 67, "0.75 eV": 50, "1 eV": 40, "1.25 eV": 32, "1.5 eV": 28, "2 eV": 20, "3 eV": 15, "5 eV": 10}, "colour_CIELAB": {"L*": 76, "a*": 1, "b*": 0, "C*": 1}, "sunlight_absorbed_by_an_opaque_piece_percent": 44, "daylight_through_a_10_nm_film_percent": 23, "width_of_hyperbolic_range_eV": 0.0, "absorption_of_a_small_sphere_in_water_um2_per_um3": {"400 to 700 nm": 12, "700 to 1350 nm": 4.7}, "mean_interband_ε2_from_800_to_2500_nm": 41}, "structure": {"cell": {"a": 3.251, "c": 11.479}, "sites": [["Ti", "2d", "1/3", "2/3", 0.0992], ["Nb", "2d", "1/3", "2/3", 0.3977], ["C", "1a", 0, 0, 0], ["C", "1b", 0, 0, 0.5], ["P", "2d", "1/3", "2/3", 0.7546]], "relaxed_in": "r²SCAN", "starting_structure": "a calculated one from the Open Quantum Materials Database"}, "ground_state": {"method": "r²SCAN", "program": "dft", "energy_above_hull_meV_per_atom": 13, "magnetic_order": "none"}, "notes_on_the_results": {"notes": ["The free electrons' plasma energy is 2.83 eV (2.8 across c and 2.9 along c). The mean ε₁ first rises through zero at 0.34 eV, but with an ε₂ of 96 that is too damped to count as a plasmon. The lowest zero that is sharp, or has little loss, is the plasmon at 21.38 eV.", "The mean ε₂ of the transitions between bands is already over 1 at 0.3 eV, the lowest energy that is looked at, so no onset is given. A clear window, in which it stays under 1 just above the plasmon, is looked for only where the plasmon lies under 5 eV.", "At 633 nm, by axis, ε is 2.6 + 16i across c and 0.48 + 29i along c. Depending on the polarisation, it reflects 47% across c and 59% along c, a contrast of 12 points.", "The absorption of a small sphere of it in water has no strong, clear peak between 0.5 and 5 eV, but rises to 47 μm² per μm³ by 5 eV. The sphere's plasmon needs ε₁ near −3.5 and a small ε₂.", "From 4.35 eV to 6.08 eV, ε₁ is negative for one polarisation and positive for another, and that is the widest of several such stretches. But to count as hyperbolic it has to be larger in size than ε₂ in both, and no such range is 0.05 eV wide. Within that stretch it comes nearest at 5.32 eV, where ε is −1.2 + 9.7i across c and 1.7 + 10i along c."]}, "run_times": {"this_property": ["r²SCAN single point with independent-particle optics (8 atoms, 676 k-points, 89 bands, k·p interpolation between the k-points): 73 s on 4 vCPUs (Intel Xeon)."]}}